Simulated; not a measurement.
{"step": "CH3CHCH* → CH3CCH* + H*", "face": "η₂-CuAl(001)", "about": "Part of a network of reactions for the thermal atomic layer deposition of CuAl on itself. The slab was cut from the crystal at rev-vdW-DF2's lattice (a = 12.064, b = 4.085, c = 6.914 Å), and is 11.3 Å thick, with its lowest 70% of atoms held and Al and Cu outermost. That cell is monoclinic, with β = 124.9°. In rev-vdW-DF2 it had the lowest surface energy of 43 endings of 6 low-index faces that aren't polar, each in its smallest cell, at chemical potentials midway between those of the film's equilibria with its two neighbouring solids. In rev-vdW-DF2's tests of this slab with Cl, CO and an adatom, a finer k-mesh than the energies' moved an energy of adsorption by up to 0.02 eV (1.6%), a wider cell (where the site was the same) by 0.01 eV (1.1%), and more held layers by 0.05 eV (3.6%), where the percentages are of those energies' mean size. The film is taken to be this form of the crystal, though it may grow in another, or be amorphous.", "method": "Plane-wave PAW DFT in our DFT code. rev-vdW-DF2 made the structures and vibrations, from starts that learned potentials proposed, and r²SCAN+rVV10, optB88-vdW and RPBE are single points on those structures. optB88-vdW is close kin to rev-vdW-DF2, so their agreement shows little, and RPBE has no dispersion, so it binds large fragments too weakly. A star marks what is adsorbed. Each fragment is alone in its cell on a clean face, where a film that grows is crowded and rough. Energies are electronic, with no zero-point energy unless they say so. The slab is Al60Cu55, with its lowest 80 atoms held, in a cell of 1.23 nm² by 30 Å, with a dipole correction. Its k-mesh is 2×2 shifted for structures and 3×3 shifted for energies, which are extrapolated from a Gaussian smearing of 0.2 eV. Each energy had a search for lower electronic states. rev-vdW-DF2's also tested for a magnet, and the other methods have spin only where it found one. Wavenumbers are with the slab held still, so by the reduced mass the stretch of a bond to one of its atoms is too low, by up to about half where that atom is much the lighter. Reactants and products are each at their lowest found, and apart, from runs that aren't among those timed here. Atoms count as bonded within 1.22 times the sum of their covalent radii plus 0.1 Å, and hollows of different stacking aren't told apart.", "search": "The learned potential PET-MAD began 18 scans and 40 guesses with the bonds half made, and refined the lowest, which it also tried at 24 other places. Another learned potential climbed from 32 copies of the lowest tops. DFT tried 4 of the lowest paths, and a lower one may exist. Moves between sites and conformers are taken to be faster than the step. One calculator jumped between all these structures, which is the likely cause of any warning on its trajectory's energy.", "known_errors": ["Against 15 barriers of small molecules on Ru, Rh, Ir and NiAl, derived from measurements (three are those of functionals that match molecular beams, one of them RPBE), the mean absolute error was 0.41 eV (46% of the mean size) in rev-vdW-DF2, 0.50 (55%) in r²SCAN+rVV10, 0.35 (39%) in optB88-vdW and 0.16 (18%) in RPBE. On average rev-vdW-DF2 put the 7 from the gas 0.56 eV (77%) too low, the 5 splittings on the surface 0.29 eV (31%) too low and the 3 recombinations 0.28 eV (22%) too high. In rev-vdW-DF2, 29 differences between them of over 0.2 eV (0.87 on average) were 58% off, and 86% had the right sign. So rev-vdW-DF2 missed our pass mark (0.2 eV and 25%, with differences under 50% off and 85% right in sign). RPBE met it. Trends between faces are barely tested. No measured case had a halogen, a precursor or a large ligand, or was on Mo or a silicide.", "A random 162 steps were searched again on PET-MAD alone, about three times as hard and from another seed. In rev-vdW-DF2 its top was over 0.1 eV lower (about 14% of a typical barrier) in 24, and that much higher in 11. Only 10 of the lower ones were converged saddles that lead to the products, and those were at most 0.5 eV lower.", "As a test of the program alone, VASP made r²SCAN+rVV10 single points on the same structures for 1099 steps of smaller fragments without spin. Its barriers differed from our DFT code's by a mean 0.004 eV (0.6% of their mean size), and by at most 0.03."], "outcome": "The top is a saddle that was converged on DFT's forces, with a negative curvature along its mode. DFT relaxations from its two sides gave the structures before and after it. Those could stop at 0.05 eV/Å, so either may be a shelf and no true minimum.", "top_above_the_reactants_eV": {"rev-vdW-DF2": 0.96, "r²SCAN+rVV10": 1.04, "optB88-vdW": 0.95, "RPBE": 1.12, "range": "0.17 eV, 17% of their mean size (0.09 eV without RPBE)"}, "reaction_energy_eV": {"rev-vdW-DF2": 0.2, "r²SCAN+rVV10": 0.33, "optB88-vdW": 0.07, "RPBE": 0.21, "range": "0.26 eV, 128% of their mean size (0.26 eV without RPBE)", "signs": "agree"}, "rates": {"about": "By transition-state theory, at kT/h over the highest in free energy of the top and the two sides, with no tunnelling, diffusion or count of equivalent paths. Where two fragments meet, a constant is per site, and is to be multiplied by both coverages. The adsorbate's atoms vibrate harmonically on a rigid slab, with imaginary modes and those under 50 cm⁻¹ raised to that, which understates the entropy of what is loosely bound.", "°C": [200, 300, 400], "forward": {"rev-vdW-DF2_zero_point_change_to_the_top_eV": -0.16, "rev-vdW-DF2_prefactor_over_the_top_at_300_°C_per_s": "1.3e+12", "log10_rate_constant_per_s": {"rev-vdW-DF2": [3.6, 5.1, 6.2], "r²SCAN+rVV10": [2.7, 4.4, 5.6], "optB88-vdW": [3.7, 5.2, 6.3], "RPBE": [1.8, 3.6, 4.9], "range": [1.9, 1.6, 1.4], "range_without_RPBE": [1.0, 0.8, 0.7]}}, "backward": {"rev-vdW-DF2_zero_point_change_to_the_top_eV": -0.02, "rev-vdW-DF2_prefactor_over_the_top_at_300_°C_per_s": "1.8e+12", "log10_rate_constant_per_s": {"rev-vdW-DF2": [4.4, 5.8, 6.7], "r²SCAN+rVV10": [4.9, 6.2, 7.1], "optB88-vdW": [3.2, 4.8, 5.9], "RPBE": [2.7, 4.4, 5.5], "range": [2.2, 1.8, 1.6], "range_without_RPBE": [1.7, 1.4, 1.2]}}}, "in_rev-vdW-DF2": {"apart": {"CH3CHCH*": "C to 2 Al; C to 1 Al", "CH3CCH*": "C to 1 Al (×2)", "H*": "H to 1 Al"}, "along_the_path": {"before": {"eV_against_the_top_on_the_structures_mesh": -0.55, "parting_C3–H4_Å": 1.11, "bonded": "C to 1 Al and 1 Cu; C to 1 Al"}, "top": {"eV_against_the_top_on_the_structures_mesh": 0.0, "parting_C3–H4_Å": 1.69, "bonded": "C to 1 Al and 1 Cu; C to 1 Al; H to 1 Al"}, "after": {"eV_against_the_top_on_the_structures_mesh": -0.66, "parting_C3–H4_Å": 3.08, "bonded": "C to 1 Al (×2); H to 1 Al"}}, "at_the_top": {"bonds_to_the_slab_Å": {"C1–Al(s)": [1.99], "C1–Cu(s)": [2.15], "C3–Al(s)": [2.08], "H4–Al(s)": [1.67]}, "own_bonds_Å": {"C1–H2": 1.11, "C1–C3": 1.43, "C3–C5": 1.51, "C5–H6": 1.1, "C5–H7": 1.1, "C5–H8": 1.1}, "bader_charge_e": -1.88, "bader_charges_e": {"C1": -0.83, "H2": 0.0, "C3": -0.55, "H4": -0.54, "C5": 0.02, "H6": 0.01, "H7": 0.0, "H8": 0.0}, "work_function_eV": {"clean": 4.09, "with_it": 4.06}, "d_band_centre_of_the_bonded_atoms_when_clean_eV": -3.45, "largest_move_of_a_slab_atom_Å": 0.6, "wavenumbers_cm-1": "769i 123 159 218 227 298 369 446 581 712 759 933 966 1031 1169 1198 1335 1410 1428 1563 2907 2909 2963 2990", "structure_Å": "C1 0.00 0.00 1.51; H2 -0.19 -0.59 2.42; C3 0.02 1.42 1.71; H4 -1.56 2.00 1.56; C5 0.15 1.91 3.13; H6 1.22 1.85 3.41; H7 -0.15 2.96 3.24; H8 -0.41 1.29 3.84; Cu(s) -1.28 -0.90 0.03; Al(s) 1.25 -0.76 0.16; Al(s) 0.77 2.65 0.20; Al(s) -2.31 1.42 0.19"}}, "run_times": ["a search for a fragment's poses with the learned potential PET-MAD (123 atoms): 814 s on 16 vCPUs (Intel Xeon).", "a search for a step's saddles with the learned potential PET-MAD (123 atoms): 1,675 s on 16 vCPUs (AMD EPYC).", "rev-vdW-DF2 search for a saddle and its ends in our DFT code, with the learned potential PET-MAD choosing the steps, 2 runs (123 atoms): 893 to 1,277 s each on 16 vCPUs (AMD EPYC, Intel Xeon).", "rev-vdW-DF2 relaxation of a slab in our DFT code (115 atoms): 109 s on 16 vCPUs (Intel Xeon).", "rev-vdW-DF2 single point on a slab in our DFT code, with a search for lower electronic states, 3 runs (115 to 123 atoms): 36 to 763 s each on 16 vCPUs (AMD EPYC, Intel Xeon).", "r²SCAN+rVV10 single point on a slab in our DFT code, with a search for lower electronic states, 2 runs (115 to 123 atoms): 228 to 376 s each on 16 vCPUs (AMD EPYC, Intel Xeon).", "optB88-vdW single point on a slab in our DFT code, with a search for lower electronic states, 2 runs (115 to 123 atoms): 99 to 135 s each on 16 vCPUs (AMD EPYC, Intel Xeon).", "RPBE single point on a slab in our DFT code, with a search for lower electronic states, 2 runs (115 to 123 atoms): 84 to 85 s each on 16 vCPUs (AMD EPYC, Intel Xeon).", "searches for saddles and their ends with a learned potential, and not DFT (123 atoms): 19 s on one shared H100.", "rev-vdW-DF2 force constants of an adsorbate by finite differences in our DFT code, 2 runs (123 atoms): 701 to 813 s each on 16 vCPUs (AMD EPYC)."]}